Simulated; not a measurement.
{"formula": "C16H10F4I2N6O2", "space_group": "P-1", "property": "orbital make-up of the electronic states", "method": {"name": "r²SCAN+rVV10, with Löwdin's projections of the states", "program": "our DFT code", "known_error": "In our tests on 61 crystals, our DFT code and VASP agreed within 0.05 eV on a centre and 1 point on a share nine times in ten, but another choice of orbitals often changes a share by 10 to 60% of itself, and typically moves a centre by 0.1 eV, or by 0.3 for an early metal's d and 0.7 for a metal's p."}, "notes": ["Our DFT code projects the states on free atoms' orbitals, made orthogonal by Löwdin's method, and our own script averages over energy, so counts and shares are approximate.", "A shell's centre is the mean energy of the middle 80% of its filled states, over all its element's atoms, and its marks are the means around their 10% and 90% points. Its count includes its share of the bonds, so a formally empty shell has one too.", "Energies are from the valence-band top, and states are counted down to −12 eV. A shell may have gaps between its marks, so its centre is a mean and needn't be a level. Weight in a distant band can pull a mark far out, and the centre too.", "The shares of the highest filled and the lowest empty state are means over any states that are degenerate with them. Those within 0.3 eV can differ, since a flatter band nearby can outweigh that state.", "The rest of the states lies in shells that aren't named, such as most elements' outer s, or in no orbital, as between the atoms.", "These states are calculated without spin–orbit coupling, which would split I 5p.", "The remaining notes are on the crystal's structure and ground state.", "In a crystal of molecules, the gap in r²SCAN+rVV10 was typically 35 to 45% narrower than by G₀W₀ in our tests."], "caution": "Some of these results are doubtful; see the notes after them.", "structure": {"cell": {"a": 5.17, "b": 5.736, "c": 15.896, "alpha": 85.12, "beta": 91.2, "gamma": 77.69}, "sites": [["C", "2i", 0.0008, 0.4564, 0.4166], ["C", "2i", 0.0514, 0.8594, 0.8723], ["C", "2i", 0.1544, 0.0357, 0.8275], ["C", "2i", 0.1346, 0.6652, 0.5267], ["C", "2i", 0.138, 0.6233, 0.442], ["C", "2i", 0.1793, 0.0726, 0.0727], ["C", "2i", 0.3574, 0.57, 0.8193], ["C", "2i", 0.4603, 0.746, 0.7742], ["H", "2i", 0.0693, 0.2236, 0.8325], ["H", "2i", 0.1879, 0.4234, 0.0486], ["H", "2i", 0.4328, 0.2218, -0.0009], ["H", "2i", 0.4446, 0.3818, 0.8161], ["H", "2i", 0.3726, 0.303, 0.2656], ["O", "2i", 0.2699, 0.8584, 0.0628], ["N", "2i", 0.1512, 0.6261, 0.8676], ["N", "2i", 0.2746, 0.254, 0.0375], ["N", "2i", 0.359, 0.9783, 0.7777], ["I", "2i", 0.3476, 0.796, 0.3552], ["F", "2i", -0.0096, 0.4139, 0.3352], ["F", "2i", 0.2665, 0.8204, 0.5556]], "relaxed_in": "r²SCAN+rVV10", "starting_structure": "a measured one from the Crystallography Open Database"}, "values": {"filled_shells": {"C 2p": {"electrons_per_atom": 2.4, "centre_eV": -5.56, "lower_mark_eV": -10.0, "upper_mark_eV": -1.1}, "H 1s": {"electrons_per_atom": 0.6, "centre_eV": -6.61, "lower_mark_eV": -10.0, "upper_mark_eV": -3.5}, "O 2p": {"electrons_per_atom": 4.7, "centre_eV": -2.96, "lower_mark_eV": -6.6, "upper_mark_eV": -0.7}, "N 2p": {"electrons_per_atom": 3.6, "centre_eV": -4.44, "lower_mark_eV": -9.1, "upper_mark_eV": -0.8}, "I 5p": {"electrons_per_atom": 4.8, "centre_eV": -1.63, "lower_mark_eV": -4.6, "upper_mark_eV": -0.3}, "F 2p": {"electrons_per_atom": 5.2, "centre_eV": -6.3, "lower_mark_eV": -9.5, "upper_mark_eV": -3.5}}, "shares_within_0.3_eV_of_the_valence_band_top_percent": {"I 5p": 48, "C 2p": 37, "N 2p": 5, "F 2p": 5, "O 2p": 2, "the rest": 2}, "shares_within_0.3_eV_of_the_conduction_band_bottom_percent": {"N 2p": 46, "C 2p": 44, "O 2p": 6, "the rest": 4}, "shares_of_the_highest_filled_state_percent": {"I 5p": 51, "C 2p": 40, "F 2p": 4, "N 2p": 2, "the rest": 2}, "shares_of_the_lowest_empty_state_percent": {"N 2p": 47, "C 2p": 42, "O 2p": 6, "the rest": 4}}, "ground_state": {"method": "r²SCAN+rVV10", "program": "our DFT code", "energy_above_hull_meV_per_atom": 314, "magnetic_order": "none"}, "notes_on_the_results": {"notes": ["What a shell has below the lowest energy that is counted, as in the 2s bands of N, O and F, is left out, so its count can be short. That limit may run through a band here, so the marks and centres of C 2p may depend on it.", "The remaining notes are on the crystal's structure and ground state.", "Its volume ends 8% smaller and its cell's a ends 8% shorter than in the measured structure from which it began. The calculation leaves out thermal and zero-point expansion."]}, "run_times": {"this_property": ["Our DFT code, r²SCAN+rVV10 single point with density of states (40 atoms, 75 k-points, 440-point k-mesh for the density of states): 87 s on 16 vCPUs (AMD EPYC)."]}}